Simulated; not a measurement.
{"defect": "a vacancy of O", "place": "5.6 Å from the electrode's outer plane at interface 2, in the amorphous HfO₂", "stack": "amorphous HfO₂ between TiN(001) electrodes with 5.2 more O per nm²", "series": ["A vacancy of O, in a stack of amorphous HfO₂ between TiN(001) electrodes with 5.2 more O per nm², by its depth"], "model": "The clean cell has 301 atoms and an area of 116 Å², with sides of 10.8 and 10.8 Å. It repeats the electrode and the oxide with no vacuum, so it's a shorted capacitor with two interfaces, whose outer planes of metal are 20.0 Å apart. The electrode is 5 atomic planes of rock-salt TiN(001). It has r²SCAN's lattice. The oxide has 6 O atoms beyond its formula for each interface. So thin a glass lies partly in layers along the electrodes. In r²SCAN this glass's bands lie about 0.3 eV higher in its middle than near its faces, which a charged defect feels, and which the given edges average out. The learned potential PET-MAD melted the oxide and cooled it over 19 ps to its bulk's density, with springs that kept the electrode whole and the layers from mixing. r²SCAN took the lowest of 3 such stacks, tried 14 local disturbances on it (none of the last round lowered it by over 0.06 eV), and relaxed its atoms and period. It is one model, and a real interface has many structures. A barrier comes from a straight line through the oxide's inner potentials, extended towards the metal, though in a glass they can bend. ", "method": "Plane-wave PAW DFT, with waves that fade out about a cutoff of 510 eV and end at 561, a shifted 2×2×1 k-mesh and 0.2 eV of Gaussian smearing, extrapolated to none. The meta-GGA r²SCAN and the screened hybrid HSE06 each relaxed all the atoms, and the meta-GGA LAK is a single point on r²SCAN's structures. Each functional's last run had a search for lower electronic states, and a free spin unless a note says otherwise. A hybrid gives the oxide the widest gap of these, and is the least suited to the metal. The learned potential PET-MAD relaxed 8 starts at this site. r²SCAN relaxed 2 of the resulting forms and the unrelaxed site, and then the lowest with its ions moved as for a higher and a lower charge. HSE06 began from r²SCAN's lowest, from any near rival of another charge, from the unrelaxed site, and with those moves if a level lay near the Fermi level. Before r²SCAN's lowest form was chosen, another learned potential relaxed 64 distortions of the best so far, which gave no new form to try. The lattice is the clean stack's. Every formation energy includes r²SCAN's step to a 4×4×1 mesh, which is +0.12 eV. The oxide's band edges are its bulk's in the same functional, lined up by the potential at its inner atoms. A glass's lie in the tails of its bands. The cell is neutral, so any charge on the defect comes from the electrodes, whose Fermi level sets it. Every value is for this cell's 8.6 × 10¹³ defects per cm², with no correction to a lone defect. Inside the oxide that density favours smaller charges, lowers a positive defect's levels and raises a negative one's. No value has vibrations or temperature.", "known_errors": "Against 10 measured barriers for electrons, in stacks with stoichiometric interfaces, HSE06 was 1.34 eV off on average (42% of their size), mostly too low. That failed our check, as it did no better between like cases than predicting no change. Against 8 measured barriers for electrons, in stacks with oxidised interfaces, HSE06 was 0.80 eV off on average (25% of their size), mostly too low. That failed our check, as it did no better between like cases than predicting no change. A defect's shift of the barrier had the measured sign in 9 of 9 cases in HSE06, as a median over sites, though 7 of those medians were under 0.1 eV. No formation energy or size of a shift was checked. Where this model's barriers differ from a real gate's, a defect inside the oxide can take another charge there, and its energy differs by about its charge times that. In r²SCAN, doubling the cell's area (at one k-point) lowered the formation energies of charged defects inside the oxide by 0.07 to 0.21 eV in HfO₂ (four cases, averaging 3.5% of their mean size) and by 0.4 to 0.5 eV in SiO₂ (three, 23%). It moved two in amorphous Al₂O₃ by −0.1 and +0.7 eV, the second of which had rebuilt the small cell's glass, and two at an interface by up to 0.06 eV. A harder search, from other random starts, agreed within 0.02 eV in 22 of 23 sampled cases, and lowered one O vacancy in a glass by 1.4 eV (23%). Both used only PET-MAD. Further starts from another learned potential lowered 5 of 50 cases by over 0.1 eV, by a median of 0.4 eV (19%) and up to 4.8, and the method says whether this case had those. No search annealed, so a lower form can still be missed, above all in a glass.", "notes": ["In every relaxation with HSE06 and r²SCAN the vacancy hopped or its surroundings rebonded, so those values are of what it became. The place, bonds and peaks given are the first site's, and it may now lie several Å from there.", "In r²SCAN O243 and O186 have moved in a chain, so in effect one O has left its site, 8.7 Å from the electrode's outer plane at interface 2, in the amorphous HfO₂, for a place 4.0 Å away and 5.6 Å from the electrode's outer plane at interface 2, in the amorphous HfO₂. So the values are of the defect together with that rearrangement.", "In HSE06 and r²SCAN the bonding also changed over 5 Å from the defect (O217–Hf256 and Hf195–O249), which is particular to this model, and the bands' shifts include that dipole."], "conventions": "A formation energy exchanges atoms with O₂ molecules. Edges and peaks count from the Fermi level, and the near atoms' places from the defect, with z rising through the oxide from interface 1 to 2. The barrier runs from the Fermi level to the oxide's conduction edge, and HSE06's is for its own relaxed stack. The bands' shift fades towards a far electrode because the two are shorted. A peak is one in the density of Kohn–Sham states on the oxide's atoms near the defect, between −5 and +2.8 eV, and isn't a charge transition level. An orbital of both spins that lay wholly on those atoms would count as two states. The defect's charge state counts from the clean site, and is inferred from the count of electrons, the spin and the electrode's gain of Bader electrons, where those agree. Other charge states are given if they were found within 0.7 eV in r²SCAN, or 0.35 in HSE06. The electrode's gain is a tenth to four fifths of the charge, since the oxide's polarisation offsets part of it, and its outer layer can take part. The energy of moving this site's O atom elsewhere is the vacancy's formation energy plus that of the O in its new place, in a separate cell with r²SCAN's structure, so the two don't interact. A negative scavenging energy means that the electrode's interior would take it. An O that is added at the interface often takes another's site and pushes that one along it or into the oxide, so its energy depends on this model's structure.", "the_site_in_the_clean_stack_in_r²SCAN": [{"atom": "O235", "bonds_angstrom": ["Hf 2.04", "Hf 2.09", "Hf 2.13"], "bader_charge": -1.35}], "formation_energy_eV": {"HSE06": 1.92, "LAK": 1.98, "r²SCAN": 2.04}, "inferred_charge_state": {"HSE06": "+2", "LAK": "+2", "r²SCAN": "+2"}, "scavenging_energies_eV": {"on an inner site of the electrode's N, which is pushed towards the interface or into it": {"HSE06": 2.59, "LAK": 2.6, "r²SCAN": 2.52}}, "moving_its_O_to_the_nearer_interface_eV": {"HSE06": 0.43, "LAK": 0.36, "r²SCAN": 0.37}, "electron_barrier_of_the_clean_interface_eV": {"HSE06": 2.9, "LAK": 2.66, "r²SCAN": 2.6}, "agreement_of_the_functionals": {"formation_energy": "the same sign in all, with a spread of 0.12 eV, or 6% of its mean size"}, "relaxed_structure": {"HSE06": {"bonds_angstrom": {"Hf137": {"O186": 2.01, "O207": 2.03, "O229": 2.05, "O247": 2.11, "O243": 2.18, "O205": 2.34}, "Hf133": {"O153": 1.92, "O296": 2.08, "O271": 2.1, "O186": 2.2, "O248": 2.21, "O299": 2.22}, "Hf189": {"O221": 2.02, "O186": 2.14, "O299": 2.19, "O237": 2.21, "O183": 2.21, "O181": 2.24, "O205": 2.33, "O180": 2.44}}, "distances_across_the_vacancy_angstrom": {"Hf137–Hf189": {"now": 3.33, "clean": 3.4}, "Hf133–Hf189": {"now": 3.5, "clean": 3.49}, "Hf137–Hf133": {"now": 3.85, "clean": 3.75}}, "new_bonds_between_host_atoms_angstrom": {"Hf133–O186": 2.2, "O166–Hf168": 2.8, "Hf168–O259": 2.28, "Hf177–O243": 2.18, "O183–Hf273": 2.32, "O186–Hf189": 2.14}, "broken_bonds_angstrom": {"Hf161–O247": 3.41, "Hf168–O186": 3.96, "Hf177–O186": 4.32, "Hf195–O243": 3.31, "Hf203–O243": 4.43, "O217–Hf256": 3.06, "Hf273–O289": 3.19}, "largest_move_of_a_host_atom_angstrom": {"within 5 Å": 2.69, "beyond": 0.32}, "near_atoms_angstrom": {"O186": [-0.12, 0.02, 0.02], "Hf189": [1.97, -0.47, 0.03], "Hf137": [-0.73, -0.13, -1.89], "Hf133": [-0.97, -0.68, 1.91], "O299": [1.0, -1.65, 1.6], "O205": [1.58, -0.33, -2.25], "O243": [-2.31, -1.33, -0.99], "O181": [2.29, 1.66, -0.61], "O226": [0.48, 2.4, 1.58], "O237": [1.43, -2.39, -0.9], "O153": [-2.62, 0.26, 1.64], "O271": [-1.29, -2.63, 1.19], "O207": [-0.3, 1.6, -2.87], "O183": [2.8, 0.86, 1.6], "O296": [-0.16, 0.53, 3.39], "Hf255": [1.25, 3.3, -0.13], "O247": [-2.62, 0.67, -2.38], "O229": [-0.57, -1.8, -3.07], "O221": [3.73, -0.94, -0.85], "O180": [3.55, -1.53, 1.56], "O248": [-2.0, -1.71, 3.58]}}, "r²SCAN": {"bonds_angstrom": {"Hf137": {"O186": 2.0, "O207": 2.03, "O229": 2.05, "O247": 2.11, "O243": 2.17, "O205": 2.39}, "Hf133": {"O153": 1.92, "O296": 2.08, "O271": 2.1, "O186": 2.18, "O248": 2.21, "O299": 2.22}, "Hf189": {"O221": 2.02, "O186": 2.15, "O299": 2.19, "O237": 2.21, "O183": 2.21, "O181": 2.24, "O205": 2.31, "O180": 2.43}}, "distances_across_the_vacancy_angstrom": {"Hf137–Hf189": {"now": 3.34, "clean": 3.38}, "Hf133–Hf189": {"now": 3.5, "clean": 3.49}, "Hf137–Hf133": {"now": 3.81, "clean": 3.74}}, "new_bonds_between_host_atoms_angstrom": {"Hf133–O186": 2.18, "O166–Hf168": 2.68, "Hf168–O259": 2.28, "Hf177–O243": 2.16, "O183–Hf273": 2.28, "O186–Hf189": 2.15, "Hf195–O249": 2.71}, "broken_bonds_angstrom": {"Hf161–O247": 3.43, "Hf168–O186": 3.99, "Hf177–O186": 4.3, "Hf195–O243": 3.38, "Hf203–O243": 4.42, "O217–Hf256": 3.07, "Hf273–O289": 3.21}, "largest_move_of_a_host_atom_angstrom": {"within 5 Å": 2.67, "beyond": 0.34}}}, "electrons": {"HSE06": {"oxide_edges_nearest_the_defect_in_the_clean_stack_eV": {"valence": -2.7, "conduction": 2.85}, "those_edges_as_the_layer_of_defects_shifts_them_eV": {"valence": -3.23, "conduction": 2.32}, "peaks_that_it_adds_in_that_gap": "none found", "bader_electrons_gained_by_the_electrode": 0.65, "bader_charges": {"Hf137": 2.73, "Hf133": 2.78, "Hf189": 2.75}, "their_changes_from_the_clean_stack": {"Hf137": -0.01, "Hf133": -0.01, "Hf189": 0.0}, "spin_on_the_near_atoms_muB": 0.0, "shift_of_the_oxide's_bands_eV_by_distance_from_that_interface": {"5 Å": -0.48, "8 Å": -0.57, "11 Å": -0.5, "13 Å": -0.38, "16 Å": -0.26}}, "LAK": {"oxide_edges_nearest_the_defect_in_the_clean_stack_eV": {"valence": -1.97, "conduction": 2.61}, "those_edges_as_the_layer_of_defects_shifts_them_eV": {"valence": -2.46, "conduction": 2.12}, "peaks_that_it_adds_in_that_gap": "none found", "bader_electrons_gained_by_the_electrode": 0.64, "bader_charges": {"Hf137": 2.73, "Hf133": 2.78, "Hf189": 2.76}, "their_changes_from_the_clean_stack": {"Hf137": -0.02, "Hf133": -0.01, "Hf189": 0.0}, "spin_on_the_near_atoms_muB": 0.0, "shift_of_the_oxide's_bands_eV_by_distance_from_that_interface": {"5 Å": -0.45, "8 Å": -0.53, "11 Å": -0.49, "13 Å": -0.37, "16 Å": -0.23}}, "r²SCAN": {"oxide_edges_nearest_the_defect_in_the_clean_stack_eV": {"valence": -1.89, "conduction": 2.55}, "those_edges_as_the_layer_of_defects_shifts_them_eV": {"valence": -2.38, "conduction": 2.07}, "peaks_that_it_adds_in_that_gap": "none found", "bader_electrons_gained_by_the_electrode": 0.62, "bader_charges": {"Hf137": 2.68, "Hf133": 2.74, "Hf189": 2.71}, "their_changes_from_the_clean_stack": {"Hf137": -0.01, "Hf133": -0.01, "Hf189": 0.0}, "spin_on_the_near_atoms_muB": 0.0, "shift_of_the_oxide's_bands_eV_by_distance_from_that_interface": {"5 Å": -0.44, "8 Å": -0.51, "11 Å": -0.48, "13 Å": -0.35, "16 Å": -0.22}}}, "run_times": ["search of the defect's forms with the learned potential PET-MAD, 5 runs (300 to 302 atoms): 137 to 695 s each on 16 vCPUs (AMD EPYC).", "relaxation with r²SCAN, 18 runs (300 to 302 atoms): 154 to 986 s each on 16 vCPUs (AMD EPYC, Intel Xeon).", "single point with r²SCAN, 12 runs (300 to 302 atoms): 286 to 1,299 s each on 32 vCPUs (AMD EPYC, Intel Xeon).", "relaxation with r²SCAN, 5 runs (300 atoms): 593 to 4,142 s each on 32 vCPUs (AMD EPYC, Intel Xeon).", "relaxations with a learned potential, and not DFT, 5 runs (300 to 302 atoms): 12 to 15 s each on one shared H100.", "single point with HSE06, 6 runs (300 to 302 atoms): 196 to 475 s each on one H200.", "relaxation with HSE06, 4 runs (300 to 301 atoms): 49 to 276 s each on one H200.", "single point with LAK, 6 runs (300 to 302 atoms): 704 to 1,753 s each on 32 vCPUs (AMD EPYC, Intel Xeon).", "survey of an interstitial's places with the learned potential PET-MAD, 2 runs (302 atoms): 104 to 231 s each on 16 vCPUs (AMD EPYC, Intel Xeon).", "single point with PBEsol, 5 runs (300 to 302 atoms): 621 to 1,017 s each on 32 vCPUs (AMD EPYC).", "single point with HSE06 (302 atoms): 306 s on one H100."]}